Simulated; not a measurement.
{"formula": "CaLaAuTe3", "space_group": "P2_1/m", "property": "effective masses", "method": {"name": "r²SCAN+rVV10 without spin–orbit coupling or phonons, as the bare bands' conductivity masses, averaged over each edge's carriers at 300 K", "program": "The DFT code and BoltzTraP2 26.3.1", "known_error": "In our tests against HSE06 with spin–orbit coupling, r²SCAN's mean masses were 8% off for the electrons of 12 semiconductors and 13% off for the holes of nine, which were mostly too light."}, "notes": ["A carrier's mass is the harmonic mean over directions.", "The distance to the next band is the least at one k-point, among the states within 0.1 eV of the edge.", "Spin–orbit coupling on its heavy atoms can change the masses markedly.", "Coordinates of k are in the reciprocal axes of the conventional cell.", "The remaining notes are on the crystal's structure and ground state.", "Without spin–orbit coupling, a narrow gap in r²SCAN+rVV10 of a compound of Sb, Te, Hg or Tl can be too wide as well as too narrow."], "structure": {"cell": {"a": 8.676, "b": 4.357, "c": 10.254, "beta": 101.86}, "sites": [["Ca", "2e", 0.2036, 0.25, 0.2774], ["La", "2e", 0.6841, 0.25, 0.1733], ["Au", "2e", 0.0914, 0.25, 0.5837], ["Te", "2e", 0.0553, 0.25, 0.8472], ["Te", "2e", 0.5902, 0.25, 0.8459], ["Te", "2e", 0.7304, 0.25, 0.4863]], "relaxed_in": "r²SCAN+rVV10", "starting_structure": "a calculated one from the Open Quantum Materials Database"}, "values": {"electron_mass_mₑ": 0.38, "electron_masses_by_direction_mₑ": {"at 5° from a": 0.24, "along b": 0.33, "at 5° from the normal to the ab plane": 1.4}, "electron_density_of_states_mass_mₑ": 0.47, "effective_density_of_conduction_states_at_300_K_per_cm3": 8.1e+18, "conduction_bottom_at": "zone-boundary point k = (0, 0, 0.5)", "distance_to_the_next_conduction_band_eV": 0.25, "hole_mass_mₑ": 0.51, "hole_masses_by_direction_mₑ": {"along b": 0.19, "at 5° from a": 1.6, "at 5° from the normal to the ab plane": 12}, "hole_density_of_states_mass_mₑ": 1.1, "effective_density_of_valence_states_at_300_K_per_cm3": 3.1e+19, "valence_top_at": "Γ", "distance_to_the_next_valence_band_eV": 0.34}, "ground_state": {"method": "r²SCAN+rVV10", "program": "dft", "energy_above_hull_meV_per_atom": 96, "magnetic_order": "none"}, "run_times": {"this_property": ["r²SCAN+rVV10 single point with band energies, 6 runs (12 atoms, 60 k-points): from 14 s (bands at 44 k-points) to 54 s (bands at 320 k-points) on 16 vCPUs (Intel Xeon), summing to 3.2 min.", "BoltzTraP2, band interpolation and Boltzmann transport (12 atoms, 4 bands, 641 irreducible k-points): 17 s on 4 vCPUs (AMD EPYC).", "Together these used 52 vCPU-minutes."]}}